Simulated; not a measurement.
{"title": "First ligand exchange, on α-cristobalite SiO₂(101) with 4.9 single silanols per nm²: SiMe₄ binds at O–H and loses Me as CH₄", "sort": "first ligand exchange", "process": "Steps of this sort occur in a precursor's half-cycle of atomic layer deposition. These molecules and this surface are one of many combinations that were calculated for comparison, and need not be a working process.", "equation": "O–H* + SiMe₄ → O–SiMe₃* + CH₄", "notation": "A star marks what is bound to the surface. Me is methyl.", "surface": "α-cristobalite SiO₂(101) with 4.9 single silanols per nm²", "molecules": ["SiMe₄, tetramethylsilane", "CH₄, methane"], "series": [{"series": "on several surfaces: SiMe₄ binds at X–H and loses Me as CH₄", "what_changes": "the surface", "here": "α-cristobalite SiO₂(101) with 4.9 single silanols per nm²"}, {"series": "on α-cristobalite SiO₂(101) with 4.9 single silanols per nm²: MMe₄ binds at O–H and loses Me as CH₄", "what_changes": "the central atom M", "here": "Si"}, {"series": "on α-cristobalite SiO₂(101) with 4.9 single silanols per nm²: SiL₄ binds at O–H and loses L as HL", "what_changes": "the ligand L", "here": "Me"}, {"series": "on α-cristobalite SiO₂(101) with 4.9 single silanols per nm²: a precursor of Si binds at O–H and loses Me as CH₄", "what_changes": "the rest of the precursor", "here": "SiMe₄"}], "method": {"slab": "The slab was cut from the bulk crystal, with two sheets of tetrahedra. Its lowest layers are held at the bulk's places, and their cut bonds are capped with H. Its top was annealed with the learned potential PET-MAD-S 1.6, and r²SCAN+rVV10 then chose among several forms. The cell has r²SCAN+rVV10's own lattice constants. For this record DFT relaxed all but the 40 held atoms of the slab's 112 (Si₃₂H₁₆O₆₄), in a periodic cell of 12.86 by 12.86 Å at 99° (1.63 nm²) that is 27.5 Å high. Any DFT that went into making the slab beforehand, as for its lattice constants, was done in our DFT code, another plane-wave PAW code.", "dft": "Plane-wave PAW DFT in VASP 6.6.1, with a cutoff of 500 eV, the Γ point alone, Gaussian smearing of 0.01 eV and a dipole correction. Each gas is one molecule in a box, at the same cutoff. The PAW datasets are VASP's C_GW_new, H_GW, O_GW_new and Si, whose projectors are applied in real space on slabs. Structures were converged on r²SCAN+rVV10's own forces, to 0.03 eV/Å unless a doubt says otherwise, by our optimiser, in which a learned potential only chooses the next point. Each energy is then a single point from a fresh start, with its total moment held at a whole number. Where a closed shell on a slab had orbitals that polarise easily, or a narrow gap, a start with opposed moments was tried too, and a triplet if that won, if the gap was narrow or, in r²SCAN+rVV10, if one atom had filled and empty levels close together. A molecule with a small gap was tried at other total moments. Other methods began from r²SCAN+rVV10's moments, and on a slab kept an open shell's total. The lowest state is given, and that search can miss a lower one. The values in HSE06-D3(BJ), rev-vdW-DF2 and RPBE are such single points on r²SCAN+rVV10's structures, and not those methods' own minima or saddles. RPBE has no dispersion term, so can put a state that dispersion binds, as it does a large adsorbed molecule, far too high. Short launches in RPBE start each run, seed its spins, and print the charges of r²SCAN+rVV10's orbitals, which they then hold still. Their energies and forces, of which VASP can warn, aren't used.", "search": "Paths were searched with the potential PET-MAD (PET-MAD-S 1.6, learned from r²SCAN without spin), with D3(BJ) added. From 8 choices of reacting atoms it relaxed 224 poses with the bonds half made, tried to climb from 32 of them to saddles, and drove the bonds from 20 other starts, and found 39 paths, repeats included. The choices were of these sorts: at an OH bonded to one Si, with that group's own hydrogen; at an OH bonded to one Si, whose proton is passed on by an OH bonded to one Si. A second learned potential made 180 further searches for saddles and relaxed 200 poses of the adsorbed gas. 8 of the lowest paths were then tried in DFT. The record gives one that runs downhill from the gas if there is one, and otherwise the lowest, preferring those without side reactions. Each saddle has a negative curvature in DFT, and was followed down on both sides. A lower path, or another reaction altogether, may exist. Any barrier between the gas and the path's start wasn't searched for in DFT.", "clusters": "A value “on a cluster” is the slab's in HSE06-D3(BJ), plus the named method's less HSE06-D3(BJ)'s on C4H16OSi2, which is cut from each structure around the reacting atoms, with H on its 3 cut bonds. A gas is its own cluster. Those runs are PySCF's, all-electron and scalar-relativistic (X2C), with density fitting and no counterpoise correction. The functionals are in x2c-TZVPPall with added diffuse functions, and the VV10 and rVV10 terms are evaluated on densities that were converged without them. CCSD(T) is on restricted Hartree–Fock orbitals in x2c-TZVPPall, with a frozen core, and without the empty natural orbitals that MP2 and HSE06 hardly fill. MP2 adds those orbitals and the step to x2c-QZVPPall with diffuse functions, without extrapolating. Whatever the cluster leaves out, such as most of a molecule's binding by dispersion, stays the hybrid's. As a test of the cut, the change from r²SCAN+rVV10 to HSE06-D3(BJ) in the barrier differs by 0.03 eV between cluster and slab, or 2% of that value. In six other cases, ωB97M-V's values on a cluster lay a mean 0.07 eV (6%) from its values on the whole slab in our DFT code, mostly binding more, and 0.19 eV (25%) for one adsorption.", "zero_point_terms": "They are harmonic, from the vibrations of 20 atoms at and around the reacting bonds, with all the others held. Each is for r²SCAN+rVV10's own states, and needn't suit a method whose value is between others. DFT's are from central differences of 0.03 Å, which soften the turning of an X–H, so that a free H₂'s or HF's reads up to about 200i cm⁻¹. "}, "known_errors": ["This sort of step missed our check against measurements. Against 4 measured apparent activation energies, of silanes with silica's OH and of water with Al–CH₃, with zero-point terms added, r²SCAN+rVV10 was off by 0.27 eV on average (31% of their mean size), and too low in 2. On the same structures the error was 0.26 eV (30%) in HSE06-D3(BJ), 0.28 eV (33%) in rev-vdW-DF2, 0.48 eV (56%) in RPBE. Of 5 differences over 0.3 eV between those cases, r²SCAN+rVV10 had the right sign in 3, and was off by 0.45 eV (55%) on average. One reference was measured in supercritical CO₂, and one is our slope through two measured rates. No barrier of a metal precursor, or on a nitride, was checked. As a rough test of energies, one molecule's ligand exchanges in r²SCAN+rVV10 released this share of a whole cycle's measured heat, which includes the film's condensation: 72% for Al₂O₃. These checks, and any counts of repeated searches, are from calculations in our DFT code, another code. On our DFT code's structures for 81 cases, VASP's barriers and energies differed from that code's by a mean 0.016 eV in r²SCAN+rVV10 (1.4% of their mean size), by 0.009 eV or less in HSE06-D3(BJ) and RPBE (under 1%), and by 0.031 eV in rev-vdW-DF2 (3%). In the 38 quickest of 64 cases that were repeated whole, r²SCAN+rVV10's values differed by a median 0.013 eV (1%). But three of those searches ended with another path or site, and had values up to fourfold, or 1.5 eV, apart.", "In 97 random steps of this kind, searched with one potential, a second search with twice the tries found a path more than 0.1 eV lower, or one with no barrier, in 16, where barriers averaged 0.9 eV. Three slower ones hadn't ended, and neither search can find a mechanism that wasn't among its routes.", "In our DFT code, a finer k-mesh moved barriers and reaction energies by under 0.01 eV on average (under 1%), and by 0.17 eV at most.", "Energies are electronic ones, extrapolated to no smearing, with no zero-point, thermal or entropy terms and no spin–orbit coupling. They hold for this slab and coverage, and the slab's size wasn't varied for this case."], "reacting_bonds": {"site_and_mechanism": "at an OH bonded to one Si, with that group's own hydrogen", "bonds_to_form": ["H102–C114", "Si113–O98"], "bonds_to_break": ["O98–H102", "Si113–C114"]}, "outcome": "One saddle was found on the path.", "values": [{"quantity": "barrier", "definition": "The energy of the saddle less that of the adsorbed complex. The path itself starts 0.06 eV above the latter, and no barrier between those two was calculated.", "eV": {"r²SCAN+rVV10": 1.8, "CCSD(T) on a cluster": 2.01, "HSE06-D3(BJ)": 1.91, "rev-vdW-DF2": 1.69, "RPBE": 2.07, "ωB97M-V on a cluster": 1.91}, "agreement": "The slab's 3 methods with dispersion span 0.22 eV, or 12% of r²SCAN+rVV10's value.", "zero_point_term_to_add_eV": {"r²SCAN+rVV10": -0.01}}, {"quantity": "saddle's energy from the gas", "definition": "The energy of the saddle less that of the reactants apart. It's negative where the saddle lies below the gas's level.", "eV": {"r²SCAN+rVV10": 1.37, "CCSD(T) on a cluster": 1.55, "HSE06-D3(BJ)": 1.42, "rev-vdW-DF2": 1.3, "RPBE": 2.3, "ωB97M-V on a cluster": 1.44}, "agreement": "The slab's 3 methods with dispersion agree on the sign, and span 0.12 eV, or 9% of r²SCAN+rVV10's value. RPBE, without dispersion, has the same sign as r²SCAN+rVV10.", "zero_point_term_to_add_eV": {"r²SCAN+rVV10": 0.0}}, {"quantity": "reverse barrier", "definition": "The energy of the saddle less that of the path's end.", "eV": {"r²SCAN+rVV10": 3.14, "CCSD(T) on a cluster": 3.43, "HSE06-D3(BJ)": 3.23, "rev-vdW-DF2": 2.96, "RPBE": 3.2, "ωB97M-V on a cluster": 3.29}, "agreement": "The slab's 3 methods with dispersion span 0.27 eV, or 9% of r²SCAN+rVV10's value.", "zero_point_term_to_add_eV": {"r²SCAN+rVV10": 0.0}}, {"quantity": "largest rise", "definition": "Each method's own largest rise from one state to a later one, between the reactants and the products, among the states that it calculated. In r²SCAN+rVV10 it's from the adsorbed complex to the saddle.", "eV": {"r²SCAN+rVV10": 1.8, "CCSD(T) on a cluster": 2.01, "HSE06-D3(BJ)": 1.91, "rev-vdW-DF2": 1.69, "RPBE": 2.3, "ωB97M-V on a cluster": 1.91}, "agreement": "The slab's 3 methods with dispersion span 0.22 eV, or 12% of r²SCAN+rVV10's value.", "zero_point_term_to_add_eV": {"r²SCAN+rVV10": -0.01}}, {"quantity": "adsorption energy", "definition": "The energy of the adsorbed complex less that of the reactants apart. It's negative where the gas binds, before it reacts. Only places near the reacting sites were searched.", "eV": {"r²SCAN+rVV10": -0.43, "CCSD(T) on a cluster": -0.47, "HSE06-D3(BJ)": -0.49, "rev-vdW-DF2": -0.39, "RPBE": 0.23, "ωB97M-V on a cluster": -0.47}, "agreement": "The slab's 3 methods with dispersion agree on the sign, and span 0.10 eV, or 23% of r²SCAN+rVV10's value. RPBE, without dispersion, has the opposite sign to r²SCAN+rVV10.", "zero_point_term_to_add_eV": {"r²SCAN+rVV10": 0.01}}, {"quantity": "reaction energy", "definition": "The energy of the products apart less that of the reactants apart. It's negative where the step releases energy. The surface after was relaxed from this path's end, and may not be in its lowest form.", "eV": {"r²SCAN+rVV10": -1.58, "CCSD(T) on a cluster": -1.69, "HSE06-D3(BJ)": -1.6, "rev-vdW-DF2": -1.48, "RPBE": -1.0, "ωB97M-V on a cluster": -1.67}, "agreement": "The slab's 3 methods with dispersion agree on the sign, and span 0.12 eV, or 8% of r²SCAN+rVV10's value. RPBE, without dispersion, has the same sign as r²SCAN+rVV10.", "zero_point_term_to_add_eV": {"r²SCAN+rVV10": -0.02}}, {"quantity": "reaction energy before anything leaves", "definition": "The energy of the path's end less that of the reactants apart.", "eV": {"r²SCAN+rVV10": -1.78, "CCSD(T) on a cluster": -1.89, "HSE06-D3(BJ)": -1.81, "rev-vdW-DF2": -1.66, "RPBE": -0.9, "ωB97M-V on a cluster": -1.86}, "agreement": "The slab's 3 methods with dispersion agree on the sign, and span 0.15 eV, or 8% of r²SCAN+rVV10's value. RPBE, without dispersion, has the same sign as r²SCAN+rVV10.", "zero_point_term_to_add_eV": {"r²SCAN+rVV10": 0.01}}, {"quantity": "desorption energy of what leaves", "definition": "The energy of the products apart less that of the path's end. It includes the surface's relaxation afterwards, and no barrier to it was searched for.", "eV": {"r²SCAN+rVV10": 0.2, "CCSD(T) on a cluster": 0.19, "HSE06-D3(BJ)": 0.21, "rev-vdW-DF2": 0.17, "RPBE": -0.1, "ωB97M-V on a cluster": 0.19}, "agreement": "The slab's 3 methods with dispersion agree on the sign, and span 0.04 eV, or 20% of r²SCAN+rVV10's value. RPBE, without dispersion, has the opposite sign to r²SCAN+rVV10.", "zero_point_term_to_add_eV": {"r²SCAN+rVV10": -0.02}}], "rate_constants": {"about": "log₁₀ of rates in s⁻¹ over one saddle at one site, by harmonic transition-state theory. Each takes its method's energies, and r²SCAN+rVV10's quantum vibrations of the atoms that the zero-point terms cover, with those under 50 cm⁻¹ raised to that. The spread is that of the methods with dispersion. It isn't the whole error, since tunnelling, other paths, anharmonic motion and the other atoms' entropy are left out. None is given where a barrier is too low for the theory, or from a molecule that the method binds by under 3kT. They haven't been checked against measurements, and aren't rates of growth or etching.", "tables": [{"of": "From the gas over the saddle. It's for a free site and an ideal gas at 1 Torr, and holds while adsorbed molecules mostly desorb again. None is given where they would mostly fill the site.", "rates": [{"celsius": 100, "log10_per_second": {"r²SCAN+rVV10": -18.0, "CCSD(T) on a cluster": -20.4, "HSE06-D3(BJ)": -18.7, "rev-vdW-DF2": -17.1, "RPBE": -30.5, "ωB97M-V on a cluster": -18.9}, "spread_in_decades": 3.3}, {"celsius": 200, "log10_per_second": {"r²SCAN+rVV10": -14.0, "CCSD(T) on a cluster": -15.9, "HSE06-D3(BJ)": -14.5, "rev-vdW-DF2": -13.3, "RPBE": -23.9, "ωB97M-V on a cluster": -14.7}, "spread_in_decades": 2.6}, {"celsius": 300, "log10_per_second": {"r²SCAN+rVV10": -11.3, "CCSD(T) on a cluster": -12.9, "HSE06-D3(BJ)": -11.8, "rev-vdW-DF2": -10.8, "RPBE": -19.5, "ωB97M-V on a cluster": -12.0}, "spread_in_decades": 2.1}, {"celsius": 400, "log10_per_second": {"r²SCAN+rVV10": -9.5, "CCSD(T) on a cluster": -10.8, "HSE06-D3(BJ)": -9.9, "rev-vdW-DF2": -9.0, "RPBE": -16.5, "ωB97M-V on a cluster": -10.0}, "spread_in_decades": 1.8}]}, {"of": "From the adsorbed complex over the saddle. The molecule can desorb instead, so this doesn't rank gases by how readily they react.", "rates": [{"celsius": 100, "log10_per_second": {"r²SCAN+rVV10": -12.6, "CCSD(T) on a cluster": -15.6, "HSE06-D3(BJ)": -14.1, "rev-vdW-DF2": -11.2, "RPBE": null, "ωB97M-V on a cluster": -14.1}, "spread_in_decades": 4.4}, {"celsius": 200, "log10_per_second": {"r²SCAN+rVV10": -7.6, "CCSD(T) on a cluster": -9.9, "HSE06-D3(BJ)": -8.8, "rev-vdW-DF2": -6.4, "RPBE": null, "ωB97M-V on a cluster": -8.8}, "spread_in_decades": 3.5}, {"celsius": 300, "log10_per_second": {"r²SCAN+rVV10": -4.3, "CCSD(T) on a cluster": -6.2, "HSE06-D3(BJ)": -5.3, "rev-vdW-DF2": -3.4, "RPBE": null, "ωB97M-V on a cluster": -5.3}, "spread_in_decades": 2.8}, {"celsius": 400, "log10_per_second": {"r²SCAN+rVV10": -2.1, "CCSD(T) on a cluster": -3.7, "HSE06-D3(BJ)": -2.9, "rev-vdW-DF2": -1.2, "RPBE": null, "ωB97M-V on a cluster": -2.9}, "spread_in_decades": 2.5}]}, {"of": "Backwards from the path's end over the saddle. The molecule can desorb instead, so this doesn't rank gases by how readily they react.", "rates": [{"celsius": 100, "log10_per_second": {"r²SCAN+rVV10": -32.0, "CCSD(T) on a cluster": -36.0, "HSE06-D3(BJ)": -33.3, "rev-vdW-DF2": -29.6, "RPBE": null, "ωB97M-V on a cluster": -34.1}, "spread_in_decades": 6.4}, {"celsius": 200, "log10_per_second": {"r²SCAN+rVV10": -23.2, "CCSD(T) on a cluster": -26.3, "HSE06-D3(BJ)": -24.2, "rev-vdW-DF2": -21.3, "RPBE": null, "ωB97M-V on a cluster": -24.8}, "spread_in_decades": 5.0}, {"celsius": 300, "log10_per_second": {"r²SCAN+rVV10": -17.5, "CCSD(T) on a cluster": -20.1, "HSE06-D3(BJ)": -18.3, "rev-vdW-DF2": -15.9, "RPBE": null, "ωB97M-V on a cluster": -18.8}, "spread_in_decades": 4.2}, {"celsius": 400, "log10_per_second": {"r²SCAN+rVV10": null, "CCSD(T) on a cluster": null, "HSE06-D3(BJ)": -14.2, "rev-vdW-DF2": null, "RPBE": null, "ωB97M-V on a cluster": null}}]}]}, "notes": ["A separate search over sites and conformers found no product of this equation alone that lies more than 0.05 eV below this path's.", "HSE06-D3(BJ)'s exact exchange is on VASP's coarser grid (PRECFOCK = Fast). "], "states": {"about": "All of these are r²SCAN+rVV10's, unless a key names another method. An atom's number is its place in the cell, and a bonded neighbour is any atom within about 1.3 times the sum of the covalent radii, which at a saddle can be a mere contact. Energies count from the surface before the step, with any arriving gas far away. An imaginary wavenumber is from DFT's curvature along a direction that the optimiser's model gave, so its size is roughly a lower limit. Stiff vibrations are the harmonic ones above 1300 cm⁻¹, of the atoms around the reacting bonds alone. A slab's gap and edges are those of the whole thin slab at its k-points, surface states and underside included, so they aren't the material's own. Where a molecule has no bound empty level, its LUMO is a state of its box. The dipole is the whole cell's, and is positive where its positive end is on top. Bader's charges are from VASP's smooth valence density, in basins that critic2 found, and in tests lay up to 0.23 e from those of our DFT code (about 6% of Si's, and 10% of H's). ", "in_order": [{"state": "the surface before the step", "is": "a minimum", "lengths_Å": {"O98–H102": 0.97}, "stiff_vibrations_per_cm": [3706], "bonded_neighbours_Å": {"O98": "H102 0.97, Si74 1.63", "H102": "O98 0.97"}, "bader_charges_e": {"O98": -1.5, "H102": 0.7}, "gap_eV": {"r²SCAN+rVV10": 6.71, "HSE06-D3(BJ)": 7.75}, "band_edges_from_the_vacuum_eV": {"r²SCAN+rVV10": {"highest_filled": -8.31, "lowest_empty": -1.6}, "HSE06-D3(BJ)": {"highest_filled": -9.2, "lowest_empty": -1.44}}, "dipole_e_Å": -0.1}, {"state": "the arriving gas", "is": "a molecule of SiC₄H₁₂", "lengths_Å": {"Si113–C114": 1.87}, "bonded_neighbours_Å": {"Si113": "C118 1.87, C122 1.87, C114 1.87, C126 1.87", "C114": "H116 1.09, H117 1.09, H115 1.09, Si113 1.87"}, "bader_charges_e": {"Si113": 2.8, "C114": -0.6}, "homo_lumo_gap_eV": {"r²SCAN+rVV10": 7.05, "HSE06-D3(BJ)": 7.36}}, {"state": "the adsorbed complex", "is": "a minimum off the path, the lowest that was found with the gas whole, which may lie at another site", "energy_eV": -0.43, "lengths_Å": {"Si113–C114": 1.87, "C118–H104": 2.41, "H119–H104": 2.24}, "bonded_neighbours_Å": {"H104": "O100 0.97", "Si113": "C122 1.87, C114 1.87, C126 1.87, C118 1.88", "C114": "H116 1.09, H115 1.09, H117 1.09, Si113 1.87", "C118": "H121 1.09, H120 1.10, H119 1.10, Si113 1.88", "H119": "C118 1.10"}, "bader_charges_e": {"H104": 0.67, "Si113": 2.77, "C114": -0.65, "C118": -0.69, "H119": -0.03, "sum over the atoms from the gas": 0.02}, "gap_eV": {"r²SCAN+rVV10": 5.85, "HSE06-D3(BJ)": 6.64}, "dipole_e_Å": 0.01}, {"state": "the path's start", "is": "a minimum", "energy_eV": -0.37, "lengths_Å": {"H102–C114": 2.26, "Si113–O98": 3.76, "O98–H102": 0.96, "Si113–C114": 1.89}}, {"state": "the saddle", "is": "a saddle", "energy_eV": 1.37, "lengths_Å": {"H102–C114": 1.17, "Si113–O98": 2.42, "O98–H102": 1.57, "Si113–C114": 2.28}, "angles_deg": {"O98–H102–C114": 172, "Si113–C114–H102": 54, "H102–O98–Si113": 50, "C114–Si113–O98": 71}, "imaginary_wavenumber_per_cm": 245, "bonded_neighbours_Å": {"O98": "Si74 1.59", "H102": "C114 1.17, Si113 1.86", "Si113": "C122 1.85, C126 1.85, C118 1.88, C114 2.28, H102 1.86", "C114": "H117 1.09, H115 1.09, H116 1.10, H102 1.17, Si113 2.28"}, "bader_charges_e": {"O98": -1.53, "H102": 0.18, "Si113": 2.74, "C114": -0.35}, "gap_eV": {"r²SCAN+rVV10": 5.78, "HSE06-D3(BJ)": 6.61}, "dipole_e_Å": 0.61}, {"state": "the path's end", "is": "a minimum", "energy_eV": -1.78, "lengths_Å": {"H102–C114": 1.09, "Si113–O98": 1.67, "O98–H102": 3.58, "Si113–C114": 4.92}, "bonded_neighbours_Å": {"O98": "Si74 1.60, Si113 1.67", "H102": "C114 1.09", "Si113": "O98 1.67, C118 1.86, C122 1.86, C126 1.86", "C114": "H117 1.09, H116 1.09, H115 1.09, H102 1.09"}, "bader_charges_e": {"O98": -1.64, "H102": 0.03, "Si113": 2.9, "C114": 0.0}, "gap_eV": {"r²SCAN+rVV10": 5.99, "HSE06-D3(BJ)": 6.82}, "dipole_e_Å": 0.16}, {"state": "the surface after the step", "is": "a minimum", "lengths_Å": {"Si113–O98": 1.67}, "bonded_neighbours_Å": {"O98": "Si74 1.61, Si113 1.67", "Si113": "O98 1.67, C118 1.86, C126 1.86, C122 1.86"}, "bader_charges_e": {"O98": -1.64, "Si113": 2.89}, "gap_eV": {"r²SCAN+rVV10": 6.03, "HSE06-D3(BJ)": 6.86}, "band_edges_from_the_vacuum_eV": {"r²SCAN+rVV10": {"highest_filled": -7.39, "lowest_empty": -1.37}, "HSE06-D3(BJ)": {"highest_filled": -8.07, "lowest_empty": -1.21}}, "dipole_e_Å": 0.1}, {"state": "the leaving gas", "is": "a molecule of CH₄", "lengths_Å": {"H102–C114": 1.09}, "bonded_neighbours_Å": {"H102": "C114 1.09", "C114": "H117 1.09, H115 1.09, H102 1.09, H116 1.09"}, "bader_charges_e": {"H102": 0.01, "C114": 0.01}, "homo_lumo_gap_eV": {"r²SCAN+rVV10": 9.67, "HSE06-D3(BJ)": 10.15}}]}, "structures": {"about": "Positions in Å of the reacting groups and the atoms that hold them, with the vacuum along +z. The slab is periodic in its plane, so two bonded atoms may be printed a cell apart. The minima and saddles are r²SCAN+rVV10's.", "the path's start": "Si74 1.17 10.64 12.35; O98 1.34 11.45 13.76; H102 1.36 10.96 14.58; Si113 -0.60 9.80 16.53; C114 1.29 9.83 16.54; H115 1.71 10.82 16.74; H116 1.74 9.43 15.62; H117 1.66 9.18 17.34; C118 -1.20 9.55 18.28; H119 -0.84 10.34 18.94; H120 -2.29 9.56 18.32; H121 -0.85 8.59 18.68; C122 -1.28 11.42 15.88; H123 -2.38 11.39 15.86; H124 -0.95 11.64 14.86; H125 -0.99 12.26 16.52; C126 -1.15 8.39 15.44; H127 -0.70 7.44 15.75; H128 -0.87 8.56 14.40; H129 -2.24 8.28 15.47", "the saddle": "Si74 1.13 10.69 12.46; O98 1.12 11.45 13.86; H102 1.88 11.32 15.23; Si113 0.30 10.73 16.01; C114 2.47 11.38 16.24; H115 2.18 12.15 16.95; H116 3.34 11.73 15.67; H117 2.75 10.45 16.73; C118 0.29 10.39 17.86; H119 0.49 11.28 18.47; H120 -0.72 10.05 18.10; H121 0.99 9.60 18.16; C122 -0.85 12.15 15.75; H123 -1.67 12.10 16.48; H124 -1.27 12.14 14.74; H125 -0.33 13.10 15.90; C126 0.06 9.08 15.21; H127 1.02 8.61 14.97; H128 -0.51 9.15 14.28; H129 -0.46 8.42 15.90", "the path's end": "Si74 1.16 10.58 12.39; O98 1.21 11.19 13.87; H102 3.52 13.52 15.32; Si113 0.74 10.73 15.40; C114 3.91 14.49 15.64; H115 3.23 14.96 16.36; H116 4.05 15.14 14.78; H117 4.87 14.31 16.12; C118 2.29 10.50 16.40; H119 2.93 11.39 16.37; H120 2.06 10.29 17.45; H121 2.87 9.66 16.02; C122 -0.35 12.08 16.07; H123 -0.66 11.86 17.10; H124 -1.25 12.17 15.47; H125 0.16 13.05 16.08; C126 -0.21 9.13 15.32; H127 0.40 8.32 14.90; H128 -1.11 9.22 14.71; H129 -0.52 8.82 16.32"}, "run_times": ["search for the step's paths with the learned potential PET-MAD and D3(BJ) (129 atoms): 7,843 s on 16 vCPUs (AMD EPYC).", "first guesses at the step's saddles with the learned potential PET-MAD and D3(BJ) (129 atoms): 503 s on 16 vCPUs (AMD EPYC).", "searches for saddles and their ends with a learned potential, and not DFT, 3 runs (129 atoms): 57 to 326 s each on one shared H100.", "relaxations with a learned potential, and not DFT, 2 runs (124 to 129 atoms): 28 to 52 s each on one shared H100.", "checks of the proposed structures with the learned potential PET-MAD and D3(BJ), 2 runs (129 atoms): 53 to 180 s each on 8 vCPUs (AMD EPYC, Intel Xeon).", "search for the lowest product with the learned potential PET-MAD and D3(BJ) (129 atoms): 541 s on 16 vCPUs (AMD EPYC).", "single points of a molecule or a capped cluster in HSE06-D3(BJ), ωB97M-V, r²SCAN+rVV10, in a triple-zeta basis, in PySCF, 7 runs (5 to 23 atoms): 11 to 129 s each on 8 vCPUs (AMD EPYC, Intel Xeon).", "CCSD(T) of a molecule or a capped cluster in a triple-zeta basis, with MP2 in a quadruple-zeta one, in PySCF, 4 runs (5 to 18 atoms): 7 to 145 s each on 8 vCPUs (AMD EPYC, Intel Xeon).", "CCSD(T) of a molecule or a capped cluster in a triple-zeta basis, with MP2 in a quadruple-zeta one, in PySCF, 3 runs (23 atoms): 242 to 385 s each on 16 vCPUs (AMD EPYC, Intel Xeon)."]}